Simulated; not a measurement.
{"formula": "MgZnSe2", "space_group": "R3m", "property": "point defect", "of": {"defect": "Mg on Zn's site"}, "method": {"name": "DD-RSH-CAM supercell at one k-point, with the atoms held where r²SCAN+rVV10 left them after a search in PBEsol, and corrected for its size", "program": "VASP 6.6.1, with our DFT code for the band gap and the permittivities, and pydefect 0.10.1 for the correction"}, "notes": ["Charges from +2 to −2 were calculated, in a supercell of 48 atoms whose images lie 10.8 Å apart. There, at one mean-value k-point, away from Γ, VASP relaxed 16 defect structures with PBEsol, and then, with r²SCAN+rVV10, the best at each charge that the defect held. A relaxation stops, often at its first step in the second functional, once it is predicted to gain under 4 meV more in the first or 8 meV in the second, and that gain is counted. One that runs out of steps may have up to 50 meV left. The size correction (after Kumagai and Oba) uses a static permittivity of 7.7 to 8.2 by axis.", "An electron that might trap itself beside it wasn't sought. Only the nearest neighbours are listed, so longer bonds may be left out.", "The remaining notes are on the crystal's structure and ground state.", "The gap in r²SCAN+rVV10 is typically 20 to 30% too narrow, by our tests."], "caution": "Some of these results are doubtful; see the notes after them.", "values": {"host_band_gap_eV": 3.58, "stable_charges": [0], "transition_levels": []}, "structure": {"cell": {"a": 4.084, "c": 20.106}, "sites": [["Mg", "3a", 0, 0, 0], ["Zn", "3a", 0, 0, 0.5001], ["Se", "3a", 0, 0, 0.1279], ["Se", "3a", 0, 0, 0.6216]], "relaxed_in": "r²SCAN+rVV10", "starting_structure": "a calculated one from the Alexandria database"}, "ground_state": {"method": "r²SCAN+rVV10", "program": "our DFT code", "energy_above_hull_meV_per_atom": 32, "magnetic_order": "none"}, "notes_on_the_results": {"notes": ["VASP then ran DD-RSH-CAM on two of the defect's structures and on the perfect cell, with the atoms held. Those are the states that were stable in r²SCAN or might become so, and the hybrid hasn't tested any other charge. The valence-band top is the perfect cell's highest level, moved by r²SCAN's step from its k-point to the true top, and the gap of 3.6 eV is DD-RSH-CAM's by our DFT code. DD-RSH-CAM's share of exact exchange falls from 100% at short range to 19% at long range, which is the inverse of the crystal's electronic permittivity, and is half way between at 0.4 Å.", "The defect is neutral at every Fermi level, with no level found in the gap. No positive state was found to be stable in the gap (though the crossing (+2/0) lies only 0.22 eV inside the valence band). No negative state was found to be stable in the gap.", "Counting from the valence-band top, the study from r²SCAN+rVV10's energies, in HSE06's gap of 2.8 eV, has no level in the gap.", "At a charge of 0, it has 4 Se at 2.54 to 2.58 Å, where Zn had 4 Se at 2.44 to 2.48 Å.", "At a charge of +2, DD-RSH-CAM leaves a force of 0.8 eV/Å, net of any in the perfect cell, on an atom of a localised state that misses being stable by 0.44 eV, so that state might gain up to some tenths of an eV by relaxing.", "The remaining notes are on the crystal's structure and ground state.", "Another structure of this formula, one from Alexandria in space group Pna2_1, lies 8 meV per atom below the crystal."], "on_the_method": {"known_error": "This sort of defect wasn't checked systematically, but donors' levels deeper than 0.1 eV were 0.4 eV from measured ones on average, and anion vacancies' 0.2 eV."}}, "run_times": {"this_property": ["Our DFT code, r²SCAN DFPT permittivity and Born charges with their ground state (4 atoms, 196 k-points, further k-points of its own for the field's response): 39 s on 4 vCPUs (AMD EPYC).", "Our DFT code, RPA@r²SCAN dielectric matrix at one q-point with its ground state (4 atoms, 4 k-points, 869 empty bands, 150 eV screening cutoff): 8 s on 4 vCPUs (AMD EPYC).", "Our DFT code, DD-RSH-CAM single point (4 atoms, 108 k-points): 13 s on 16 vCPUs (AMD EPYC).", "Our DFT code, r²SCAN single point, 2 runs (4 atoms): 5 s (108 k-points) and 8 s (500 k-points) on 4 vCPUs (AMD EPYC).", "Our DFT code, r²SCAN single point with band energies, 2 runs (4 atoms, 108 k-points): 4 s (bands at 3 k-points) and 6 s (bands at 68 k-points) on 4 vCPUs (AMD EPYC).", "Our DFT code, HSE06 single point (4 atoms, 108 k-points): 12 s on 16 vCPUs (AMD EPYC).", "Our DFT code, r²SCAN single point with band energies (4 atoms, 196 k-points, bands at 4 k-points): 4 s on 4 vCPUs (AMD EPYC).", "Our DFT code, r²SCAN DFPT Γ-point phonons, permittivity and Born charges with their ground state (4 atoms, 196 k-points, further k-points of its own for the field's response): 30 s on 4 vCPUs (AMD EPYC).", "pydefect, finite-size charge corrections, 17 runs: 2 to 3 s each on 4 vCPUs (AMD EPYC), summing to 39 s.", "Its runs, timed or not, include those on the perfect crystal, and the semilocal search for the defect's structures."]}}